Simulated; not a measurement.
{"formula": "Bi2Ge3Se6", "space_group": "R3m", "property": "phonon spectrum", "method": {"name": "harmonic phonons by finite displacements in r²SCAN+rVV10", "program": "The DFT code for the forces and phonopy 4.13 for the interpolation, with our own scripts for the force constants and sums", "known_error": "In our tests on crystals that r²SCAN makes metals without moments, the entropy at 298 K was typically 2% from the measured one and at worst 13% too low (13 crystals), the highest optical frequency at Γ, without any longitudinal shift, typically 4% and at worst 14% (14), and the zone's boundary wasn't tested."}, "notes": ["The force constants are from frozen waves at 4 distinct wavevectors, on a superlattice that is at least 7 Å across. One 10.5 Å across wasn't run, since it might have passed our limits on one calculation's memory, time or number of runs. The softest waves were calculated again with more k-points.", "The electrons are smeared by 0.15 eV, which weakens any anomaly that comes from the Fermi surface.", "The sums over the modes are given whether or not the crystal survives to each temperature, and leave out anharmonicity, thermal expansion and the electrons' part.", "The k-points can move a metal's low modes far: in our tests a denser mesh raised one by half in one metal, and made a large imaginary one real in another.", "An instability that the Fermi surface causes between the calculated wavevectors could be missed, as could a weak one to a uniform strain.", "The Debye temperature is that of a Debye spectrum with the same mean frequency, and can lie far from the usual one, which rests on the sound waves.", "Wavevectors q are in the reciprocal axes of the conventional cell.", "The vibrations are calculated without spin–orbit coupling, which can shift them with such heavy atoms."], "caution": "Some of these results are doubtful; see the notes after them.", "values": {"has_imaginary_modes": false, "highest_frequency_cm-1": 227, "optical_frequencies_at_gamma_cm-1": [26, 26, 33, 33, 35, 42, 42, 46, 52, 52, 67, 74, 98, 98, 118, 118, 127, 127, 143, 149, 149, 162, 162, 165, 165, 173, 179, 210, 222, 227], "frequencies_at_zone_boundary_cm-1": {"q = (0, 0, 3/2)": [11, 11, 15, 22, 22, 26, 35, 35, 40, 40, 51, 52, 52, 64, 74, 98, 98, 118, 118, 127, 127, 144, 149, 149, 162, 162, 165, 165, 173, 179, 210, 222, 227], "q = (1/2, 0, 1/2)": [31, 47, 53, 58, 63, 70, 71, 76, 76, 81, 84, 88, 98, 102, 105, 106, 121, 122, 124, 127, 135, 140, 142, 145, 146, 151, 153, 156, 158, 160, 190, 203, 206], "q = (0, 1/2, 1)": [31, 47, 53, 58, 63, 70, 72, 75, 76, 81, 84, 88, 98, 102, 105, 106, 120, 122, 124, 129, 133, 140, 142, 145, 147, 150, 153, 155, 158, 160, 190, 203, 206]}, "dispersion_cm-1": {"(ζ, 0, 0)": {"ζ = 0": [0, 0, 0, 26, 26, 33, 33, 35, 42, 42, 46, 52, 52, 67, 74, 98, 98, 118, 118, 127, 127, 143, 149, 149, 162, 162, 165, 165, 173, 179, 210, 222, 227], "ζ = 3/4*": [24, 33, 43, 44, 48, 49, 51, 57, 58, 61, 68, 80, 84, 87, 96, 109, 116, 122, 125, 127, 134, 139, 143, 150, 153, 157, 163, 165, 167, 170, 194, 206, 209], "ζ = 3/2": [31, 47, 53, 58, 63, 70, 72, 75, 76, 81, 84, 88, 98, 102, 105, 106, 120, 122, 124, 129, 133, 140, 142, 145, 147, 150, 153, 155, 158, 160, 190, 203, 206]}, "(ζ, ζ, 0)": {"ζ = 0": [0, 0, 0, 26, 26, 33, 33, 35, 42, 42, 46, 52, 52, 67, 74, 98, 98, 118, 118, 127, 127, 143, 149, 149, 162, 162, 165, 165, 173, 179, 210, 222, 227], "ζ = 1/3*": [38, 40, 54, 62, 65, 67, 69, 76, 82, 87, 88, 95, 114, 115, 116, 118, 127, 127, 137, 138, 139, 140, 143, 145, 146, 150, 154, 156, 160, 165, 170, 177, 180], "ζ = 1/2": [31, 47, 53, 58, 63, 70, 72, 75, 76, 81, 84, 88, 98, 102, 105, 106, 120, 122, 124, 129, 133, 140, 142, 145, 147, 150, 153, 155, 158, 160, 190, 203, 206]}, "(0, 0, ζ)": {"ζ = 0": [0, 0, 0, 26, 26, 33, 33, 35, 42, 42, 46, 52, 52, 67, 74, 98, 98, 118, 118, 127, 127, 143, 149, 149, 162, 162, 165, 165, 173, 179, 210, 222, 227], "ζ = 3/4*": [7, 7, 9, 24, 24, 30, 34, 34, 41, 41, 49, 52, 52, 65, 74, 98, 98, 118, 118, 127, 127, 143, 149, 149, 162, 162, 165, 165, 173, 179, 210, 222, 227], "ζ = 3/2": [11, 11, 15, 22, 22, 26, 35, 35, 40, 40, 51, 52, 52, 64, 74, 98, 98, 118, 118, 127, 127, 144, 149, 149, 162, 162, 165, 165, 173, 179, 210, 222, 227]}}, "density_of_states": {"bin_width_cm-1": 20, "percent_of_modes": [1, 5, 14, 12, 10, 9, 14, 19, 8, 5, 4, 0]}, "mean_frequency_cm-1": 112, "mean_frequency_by_element_cm-1": {"Bi": 74, "Ge": 123, "Se": 120}, "debye_temperature_of_the_mean_frequency_K": 216, "widest_gap_cm-1": 0, "zero_point_energy_meV_per_atom": 20.9, "vibrational_free_energy_meV_per_atom": {"50 K": 19, "100 K": 12, "200 K": -16, "298 K": -55, "600 K": -222, "1000 K": -502}, "vibrational_entropy_J_per_K_mol_atoms": {"50 K": 7.7, "100 K": 18.9, "200 K": 34.1, "298 K": 43.6, "600 K": 60.8, "1000 K": 73.5}, "isochoric_heat_capacity_J_per_K_mol_atoms": {"50 K": 12.0, "100 K": 19.8, "200 K": 23.4, "298 K": 24.2, "600 K": 24.8, "1000 K": 24.9}, "isochoric_specific_heat_at_298_K_J_per_g_K": 0.24, "mean_on_site_force_constant_N_per_m": {"Bi": 86, "Ge": 77, "Se": 75}, "rms_displacement_along_one_axis_at_298_K_Å": null, "rms_displacement_along_one_axis_at_0_K_Å": null, "rms_displacement_by_axis_at_298_K_Å": null}, "structure": {"cell": {"a": 3.968, "c": 62.151}, "sites": [["Bi", "3a", 0, 0, 0], ["Bi", "3a", 0, 0, 0.2685], ["Ge", "3a", 0, 0, 0.4526], ["Ge", "3a", 0, 0, 0.5388], ["Ge", "3a", 0, 0, 0.7291], ["Se", "3a", 0, 0, 0.0832], ["Se", "3a", 0, 0, 0.1852], ["Se", "3a", 0, 0, 0.3606], ["Se", "3a", 0, 0, 0.6346], ["Se", "3a", 0, 0, 0.8063], ["Se", "3a", 0, 0, 0.9083]], "relaxed_in": "r²SCAN+rVV10", "starting_structure": "a calculated one from the Alexandria database"}, "ground_state": {"method": "r²SCAN+rVV10", "program": "dft", "energy_above_hull_meV_per_atom": 78, "magnetic_order": "none"}, "notes_on_the_results": {"notes": ["No mode is imaginary at the wavevectors that were calculated. Between them the interpolation dips to 13i cm⁻¹ in a few modes, which is probably its own error.", "The zone's boundary is listed only where a wave doubles the cell. The softest mode there has 53% of its kinetic energy on Bi, 37% on Se and 10% on Ge, and moves the atoms mostly perpendicular to c.", "The spectrum has no gap wider than 6 cm⁻¹.", "The displacements are unsettled and may be far off, and the sums at 50 to 200 K are less sure than the rest, since they rest on the longest waves, which the interpolation makes too soft.", "It's calculated as a metal, without LO–TO splitting, so if the real crystal has a gap, the top of each band of modes may be too low.", "The dispersion's lines are in the reciprocal axes of the conventional cell, and run from Γ up to the wave that doubles the primitive cell. A point with * is interpolated, which is least sure for the lowest branches, and can make a real mode imaginary. On a superlattice under 10 Å across, a low mode with * can be off by half or more, as one was in our test of HfVGe. Here the interpolation may well make the lowest modes too soft."]}, "run_times": {"this_property": ["r²SCAN+rVV10 single point, 90 runs: from 19 s (11 atoms, 392 k-points) to 6.8 min (22 atoms, 676 k-points) on 16 vCPUs, summing to 3.4 h.", "phonopy, phonon spectrum and thermal properties from given force constants (11 atoms): 2 s on 4 vCPUs (AMD EPYC).", "phonopy, phonon density of states from given force constants (11 atoms): 2 s on 4 vCPUs (AMD EPYC).", "phonopy, phonon dispersion from given force constants (11 atoms): 2 s on 4 vCPUs (AMD EPYC).", "Together these used 54 vCPU-hours."]}}